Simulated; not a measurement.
{"formula": "La2Au3Al", "space_group": "Fmmm", "property": "orbital make-up of the electronic states", "method": {"name": "r²SCAN, with Löwdin's projections of the states", "program": "our DFT code", "known_error": "In our tests on 61 crystals, our DFT code and VASP agreed within 0.05 eV on a centre and 1 point on a share nine times in ten, but another choice of orbitals often changes a share by 10 to 60% of itself, and typically moves a centre by 0.1 eV, or by 0.3 for an early metal's d and 0.7 for a metal's p."}, "notes": ["Our DFT code projects the states on free atoms' orbitals, made orthogonal by Löwdin's method, and our own script averages over energy, so counts and shares are approximate.", "A shell's centre is the mean energy of the middle 80% of its filled states, over all its element's atoms, and its marks are the means around their 10% and 90% points. Its count includes its share of the bonds, so a formally empty shell has one too.", "Energies are from the Fermi level, and states are counted down to −12 eV, or −17 for La 5d and Al 3p. A shell may have gaps between its marks, so its centre is a mean and needn't be a level. Weight in a distant band can pull a mark far out, and the centre too.", "Densities of states are of both spins, and are converged to about 5%, except beside narrow peaks and in dips. Those at the Fermi level are averaged over about 0.1 eV, so beside a steep edge they take in its tail.", "The rest of the states lies in shells that aren't named, such as most elements' outer s, or in no orbital, as between the atoms. Most metals' empty p shells aren't projected on, so their neighbours' counts and shares take in part of that weight.", "The d shell of La is wide enough to take in part of the neighbours' states, so its weight in the filled states and at the Fermi level can be too high.", "The f shell of La is empty in the free atom, so its count is mixed in from other states, and its weight in the filled states and at the Fermi level depends much on the projection.", "These states are calculated without spin–orbit coupling, which would split Au 5d."], "caution": "The crystal's structure or ground state is in some doubt; see the notes after the results.", "values": {"filled_shells": {"La 5d": {"electrons_per_atom": 2.2, "centre_eV": -2.56, "lower_mark_eV": -6.0, "upper_mark_eV": -0.2}, "La 4f": {"electrons_per_atom": 0.2, "centre_eV": -1.99, "lower_mark_eV": -5.4, "upper_mark_eV": -0.1}, "Au 5d": {"electrons_per_atom": 9.6, "centre_eV": -4.89, "lower_mark_eV": -5.9, "upper_mark_eV": -3.8}, "Al 3p": {"electrons_per_atom": 2.3, "centre_eV": -2.39, "lower_mark_eV": -5.6, "upper_mark_eV": -0.2}}, "states_at_the_fermi_level_per_eV_per_atom": 0.77, "mean_states_per_eV_per_atom_in_ranges_from_the_fermi_level": {"−1.5 to 0 eV": 0.52, "−0.3 to 0 eV": 0.7, "0 to 0.3 eV": 0.73, "0 to 1.5 eV": 0.71}, "shares_at_the_fermi_level_percent": {"La 5d": 46, "Al 3p": 23, "La 4f": 6, "Au 5d": 5, "the rest": 20}, "states_at_the_fermi_level_per_eV_per_atom_of_its_element": {"La 5d": 1.07, "La 4f": 0.15, "Au 5d": 0.082, "Al 3p": 1.04}}, "structure": {"cell": {"a": 7.652, "b": 9.327, "c": 16.239}, "sites": [["La", "8f", 0.25, 0.25, 0.25], ["La", "8g", 0.2376, 0, 0], ["Au", "8i", 0, 0, 0.1751], ["Au", "16m", 0, 0.2359, 0.4135], ["Al", "8i", 0, 0, 0.3342]], "relaxed_in": "r²SCAN", "starting_structure": "a calculated one from the Alexandria database"}, "ground_state": {"method": "r²SCAN", "program": "our DFT code", "energy_above_hull_meV_per_atom": 31, "magnetic_order": "none"}, "notes_on_the_results": {"notes": ["Within 1.5 eV of the Fermi level the density of states, per eV and atom and averaged over about 0.1 eV, is highest (0.85) at +0.90 eV. Within 1.5 eV of the Fermi level it is lowest (0.22) at the lower end of that range.", "The remaining notes are on the crystal's structure and ground state.", "Another structure of this formula, one from OQMD in space group Pmm2, lies 23 meV per atom below the crystal."]}, "run_times": {"this_property": ["Our DFT code, r²SCAN single point with density of states (12 atoms, 7×7×7 k-mesh, 12×12×12 k-mesh for the density of states): 66 s on 16 vCPUs (Intel Xeon)."]}}